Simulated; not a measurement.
{"formula": "Cs3Rb2CeF9", "space_group": "P-3m1", "property": "Bader charges", "method": {"name": "r²SCAN, with Bader's analysis of the density", "program": "our DFT code", "known_error": "In our tests on over 100 crystals, our DFT code's and VASP's mean charges of an element differed by 0.01 e in the median, and by about 0.3 e at most, in perchlorates, where our DFT code's match a calculation with all the electrons."}, "notes": ["Sites are numbered by element in the order of the structure's list, and are given only where an element's atoms differ by 0.05 e or more.", "A Bader charge is not an oxidation state: in a salt it's usually smaller, and in an alloy it also counts how the atoms share the space.", "Our own script averages the atoms' charges, and gives any maximum of the density on a bond between two like atoms of a non-metal or metalloid to those atoms.", "The remaining notes are on the crystal's structure and ground state.", "The gap of a halide in r²SCAN is typically 25 to 35% too narrow, by our tests."], "structure": {"cell": {"a": 7.083, "c": 8.752}, "sites": [["Cs", "1a", 0, 0, 0], ["Cs", "2d", "1/3", "2/3", 0.2299], ["Rb", "2d", "1/3", "2/3", 0.8042], ["Ce", "1b", 0, 0, 0.5], ["F", "3e", 0.5, 0, 0], ["F", "6i", 0.1395, 0.8605, 0.6505]], "relaxed_in": "r²SCAN", "starting_structure": "a calculated one from the Alexandria database"}, "values": {"mean_charges_e": {"Cs": 0.91, "Rb": 0.89, "Ce": 2.61, "F": -0.79}, "charges_of_unlike_sites_e": {"F1": -0.88, "F2": -0.75}, "mean_basin_volumes_Å3": {"Cs": 40.3, "Rb": 24.8, "Ce": 15.8, "F": 19.2}}, "ground_state": {"method": "r²SCAN", "program": "our DFT code", "energy_above_hull_meV_per_atom": 59, "magnetic_order": "none"}, "notes_on_the_results": {"notes": ["The basins leave out 5% of the cell, where the density is under 0.001 electrons per bohr³."]}, "run_times": {"this_property": ["Our DFT code, r²SCAN single point with Bader charges (15 atoms, 135 k-points): 49 s on 4 vCPUs (Intel Xeon)."]}}